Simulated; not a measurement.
{"formula": "Fe5Ni3", "space_group": "Fmmm", "property": "magnetocrystalline anisotropy and orbital moments", "method": {"name": "r²SCAN with spin–orbit coupling, in the projected form, by second variation, summed by tetrahedra, without the spins' canting", "program": "dft", "known_error": "On 20 ferromagnetic metals in our tests, given their measured structures and orders, it had the measured easy direction for 16 and the anisotropy constant within a factor of two for 10, but another order can reverse its sign. r²SCAN has no unique form for spins that can tilt. On 60 random magnets with small cells, in the DFT code but with smearing, older PAW data and coarser k-meshes, the spin–orbit part in its multicollinear form, which we trust less, differed from the projected form's by a median of 21%, and had the other sign for 6."}, "notes": ["The anisotropy field is 2K/M, the magnetic hardness is √(K/μ₀M²), and the bound on the energy product is for a coercivity as large as that field.", "The anisotropy is for 0 K, and includes the dipolar energy. We haven't tested the orbital moments against measurements.", "An element's sites are numbered as they come in the structure.", "The remaining notes are on the crystal's structure and ground state.", "r²SCAN puts the magnetic metals Cr, Fe and Co too low in energy beside many of their compounds, so one that has been made can seem unstable, most of all where that element is among its competing phases.", "r²SCAN can give a metal moments that are too large, or that the real one lacks, and can choose the wrong order."], "structure": {"cell": {"a": 4.97, "b": 7.279, "c": 10.084}, "sites": [["Fe", "4a", 0, 0, 0], ["Fe", "16j", 0.25, 0.25, 0.1262], ["Ni", "4b", 0, 0, 0.5], ["Ni", "8i", 0, 0, 0.2527]], "relaxed_in": "r²SCAN", "starting_structure": "a calculated one from the Alexandria database"}, "values": {"anisotropy_constant_MJ_per_m3": 0.67, "anisotropy_energy_meV_per_magnetic_atom": 0.048, "easy_axis": "b", "hard_axis": "a", "direction_is_clear_of_the_k_point_error": true, "anisotropy_field_T": 0.81, "magnetic_hardness_parameter": 0.44, "bound_on_the_energy_product_kJ_per_m3": 811, "spin_magnetisation_T": 2.07, "orbital_moments_μB": {"spins along b": {"Fe1": 0.056, "Fe2": 0.056, "Ni1": 0.051, "Ni2": 0.048}, "spins along c": {"Fe1": 0.057, "Fe2": 0.049, "Ni1": 0.06, "Ni2": 0.049}}}, "measured": ["Measured on Fe0.625Ni0.375 (alloy): saturation moment per atom 1.914 μB (2 K, mean moment, mainly fcc)."], "ground_state": {"method": "r²SCAN", "program": "dft", "energy_above_hull_meV_per_atom": 54, "magnetic_order": "ferromagnetic"}, "notes_on_the_results": {"notes": ["Spin–orbit coupling is added to the collinear state by second variation. In r²SCAN the spin moments within atomic spheres are Fe1 2.93, Fe2 2.93, Ni1 0.76, Ni2 0.78 μB. The magnetic atoms are taken to be those of Fe1, Fe2, Ni1 and Ni2.", "The easiest direction is b. Spins along c cost 0.048 meV per magnetic atom more, and along a, the hardest, 0.059. The barrier between the first two is K = 0.67 MJ/m³, to within about 0.04 from the k-points and how they are summed.", "In meV per magnetic atom, the energy along c less that along b is made of +0.063 from spin–orbit coupling in second variation with smearing, −0.006 from removing the smearing and −0.009 from the dipolar fields between the atoms (without a sample's shape). Half the change in each element's spin–orbit energy is Fe +0.071, Ni −0.009. That splits what two elements cause together equally between them, and would add up to the first part if second order were exact.", "Orbital moments are means over a site's atoms, projected on orthogonalised (Löwdin) atomic orbitals, in second variation, and positive where parallel to the atom's spin.", "The dipolar part is summed over the spin density of the run without spin–orbit coupling. It leaves out each atom's field on itself, taking an atom to be all the points that lie nearest to it.", "In its projected form, r²SCAN sees the spin density only along the direction that is being tested, so a tilt of the spins away from that direction has no exchange field. Symmetry lets the spins cant when they lie along some of these directions. The projected form leaves out the energy of that canting, which can exceed the whole anisotropy, and reverse its sign.", "The finest k-mesh has 4,000 points. The directions' energies are summed on it by tetrahedra, which have no smearing but converge more slowly with the k-mesh. The density, the spin and orbital moments and the elements' shares have a Gaussian smearing of 0.1 eV. The PAW data and the cutoff, of 561 eV, are the defaults of the DFT code."]}, "run_times": {"this_property": ["r²SCAN single point (8 atoms, 500 k-points, spin-polarised): 30 s on 4 vCPUs (Intel Xeon).", "NumPy and SciPy, dipolar sum over the spin density: 4 s on 4 vCPUs (Intel Xeon).", "r²SCAN single point with force-theorem magnetic anisotropy, continued from the converged state (8 atoms, 500 k-points, 4,000-point k-mesh for the non-self-consistent bands, spin-polarised): 5.0 min on 4 vCPUs (Intel Xeon).", "Together these used 22 vCPU-minutes."]}}